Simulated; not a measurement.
{"formula": "AlTi4Se8", "space_group": "F-43m", "property": "band gap", "method": {"name": "HSE06, without phonons or spin–orbit coupling", "program": "dft", "known_error": "In our tests on 44 magnetic insulators of 3d metals, HSE06 missed the measured gap, mostly an edge of absorption, by 0.7 eV on average, and was usually too wide."}, "notes": ["Whether the gap is direct is judged in the zone of the magnetic cell, which is twice as large as the crystal's primitive cell and folds its bands.", "HSE06 can hold up moments and open a false gap in a compound that is really a metal, as many with one d electron or a mixed valence are.", "The remaining notes are on the crystal's structure and ground state.", "r²SCAN can give a metal moments that are too large, or that the real one lacks, and can choose the wrong order."], "caution": "Some of these results are doubtful; see the notes after them.", "structure": {"cell": {"a": 10.492}, "sites": [["Al", "4a", 0, 0, 0], ["Ti", "16e", 0.3895, 0.3895, 0.3895], ["Se", "16e", 0.1326, 0.1326, 0.1326], ["Se", "16e", 0.6266, 0.6266, 0.6266]], "relaxed_in": "r²SCAN", "starting_structure": "a calculated one, made by putting other elements into a structure from the Materials Project or the Crystallography Open Database and relaxing it with the learned potential PET-OMat"}, "values": {"band_gap_eV": 1.04, "gap_type": "indirect", "least_direct_gap_eV": 1.18, "sizes_of_the_largest_moments_within_atomic_spheres_μB": {"Ti": 0.68}}, "ground_state": {"method": "r²SCAN", "program": "dft", "energy_above_hull_meV_per_atom": 0, "band_gap_eV": 0.0, "magnetic_order": "antiferromagnetic"}, "notes_on_the_results": {"notes": ["HSE06's state is the lower of two that were found with the d or f orbitals filled differently, by 28 meV per atom.", "The structure was relaxed as a metal's, since r²SCAN leaves it no gap.", "The remaining notes are on the crystal's structure and ground state.", "The ground state's bands, in r²SCAN, touch or overlap only slightly, and that functional can close a real gap."]}, "run_times": {"this_property": ["HSE06 single point, 2 runs (26 atoms, 32 k-points, spin-polarised): 40 s to 2.3 min each on 32 vCPUs (AMD EPYC).", "PBEsol+U single point (26 atoms, 4 k-points, spin-polarised): 3.4 min on 4 vCPUs (AMD EPYC).", "PBEsol+U search for the lowest filling of the orbitals (26 atoms, 4 k-points, spin-polarised, light settings): 14 min on 4 vCPUs (AMD EPYC).", "PBEsol+U single point (26 atoms, 4 k-points, spin-polarised): 20 s on 4 vCPUs (AMD EPYC).", "HSE06 single point with band energies (26 atoms, 32 k-points, bands at 7 k-points, spin-polarised): 3.4 min on 32 vCPUs (AMD EPYC).", "Together these used 4.6 vCPU-hours."]}}